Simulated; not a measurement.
{"series": "A free film of a compound in the phase α-PbO₂-type (Pbcn) with (001) faces, 2 layers of cations thick, at its crystal's own lattice, bare", "what_changes": "the compound", "about": "These values are gathered from the members' own records, and the series may have further members that aren't given here. A pair of members is compared in the methods that have both. The methods disagree on it if two put it in opposite orders, each by more than any stated margin, and it's otherwise too close to tell if one is within that margin. Signs are counted likewise. A percentage is null where the mean size is within the margin. Agreement between methods doesn't show that they're right.", "quantities": [{"quantity": "the film's energy over the compound's usual crystal, in meV per cation", "methods_and_checks": ["Single points, in VASP unless another code is named, on r²SCAN+rVV10 structures that the learned potential PET-MAD searched, at 0 K with static nuclei. One-shot HSE06 is HSE06's energy and levels on r²SCAN+rVV10's orbitals, without self-consistency. r²SCAN+rVV10's bare surface energies, as means over Wulff shapes, against 17 measured on oxides, nearly all by calorimetry on powders: 28% off on average (our mark is 25%), and 7 are too large in size; the changes between them are 79% off (mark 50%), and 37 of 49 go the right way. This missed our marks. The measurements disagree too: monoclinic ZrO2 has 3.45 J/m² by its heat of solution (Radha et al., 2009), and 1.93 by that of adsorbing water (Drazin and Castro, 2015). r²SCAN+rVV10's shifts of the outer atoms, against 18 from diffraction on TiO2, Al2O3, MgO and ZnO: 64% off on average (our mark is 40%), and 12 are too large in size; 16 of 18 have the right sign. This missed our marks. A search with twice the effort, from another seed, found a lower form, by over 0.02 J/m², in 0 of 40 bare films that keep their phase. The largest gain was 0.00 J/m², or 0% of their mean surface energy. The records give the forms so found, but a film with no such start may have missed as much."], "members": [{"member": "TiO2", "note": "It has left its phase, as it was cut.", "r²SCAN+rVV10": 881.9, "r²SCAN": 720.6, "PBEsol": 609.4, "LDA": 791.4, "one-shot HSE06": 597.8, "HSE06": 606.3}, {"member": "SnO2", "note": "It has left its phase, as it was cut.", "r²SCAN+rVV10": 1525.3, "r²SCAN": 1361.4, "PBEsol": 1219.3, "LDA": 1421.3, "one-shot HSE06": 1283.2, "HSE06": 1270.2}, {"member": "GeO2", "note": "It has left its phase, as it was cut.", "r²SCAN+rVV10": 1017.2, "r²SCAN": 839.0, "PBEsol": 730.2, "LDA": 946.5, "one-shot HSE06": 646.6, "HSE06": 643.8}], "agreement": {"margin": 3.0, "all methods": {"on_each_member's_sign": {"agree": 3, "disagree": 0}, "on_each_pair's_order": {"agree": 3, "disagree": 0}}, "r²SCAN against r²SCAN+rVV10": {"on_each_member's_sign": {"agree": 3, "disagree": 0}, "on_each_pair's_order": {"agree": 3, "disagree": 0}, "mean_difference": -168.0, "mean_absolute_difference_as_percent_of_the_mean_size": 14.7, "mean_absolute_difference_in_changes_between_members_as_percent_of_their_mean_size": 2.6}, "PBEsol against r²SCAN+rVV10": {"on_each_member's_sign": {"agree": 3, "disagree": 0}, "on_each_pair's_order": {"agree": 3, "disagree": 0}, "mean_difference": -288.0, "mean_absolute_difference_as_percent_of_the_mean_size": 25.3, "mean_absolute_difference_in_changes_between_members_as_percent_of_their_mean_size": 5.2}, "LDA against r²SCAN+rVV10": {"on_each_member's_sign": {"agree": 3, "disagree": 0}, "on_each_pair's_order": {"agree": 3, "disagree": 0}, "mean_difference": -88.4, "mean_absolute_difference_as_percent_of_the_mean_size": 7.7, "mean_absolute_difference_in_changes_between_members_as_percent_of_their_mean_size": 5.2}, "one-shot HSE06 against r²SCAN+rVV10": {"on_each_member's_sign": {"agree": 3, "disagree": 0}, "on_each_pair's_order": {"agree": 3, "disagree": 0}, "mean_difference": -299.0, "mean_absolute_difference_as_percent_of_the_mean_size": 26.2, "mean_absolute_difference_in_changes_between_members_as_percent_of_their_mean_size": 20.0}, "HSE06 against r²SCAN+rVV10": {"on_each_member's_sign": {"agree": 3, "disagree": 0}, "on_each_pair's_order": {"agree": 3, "disagree": 0}, "mean_difference": -301.0, "mean_absolute_difference_as_percent_of_the_mean_size": 26.4, "mean_absolute_difference_in_changes_between_members_as_percent_of_their_mean_size": 18.4}}}, {"quantity": "the film's gap, in eV", "methods_and_checks": ["Single points, in VASP unless another code is named, on r²SCAN+rVV10 structures that the learned potential PET-MAD searched, at 0 K with static nuclei. One-shot HSE06 is HSE06's energy and levels on r²SCAN+rVV10's orbitals, without self-consistency. The crystals' ionisation energies in HSE06, one-shot or self-consistent, against 9 from photoemission on oxides and GaN: 7% off on average (our mark is 10%), and 3 are too large in size; the changes between them are 71% off (mark 50%), and 24 of 27 go the right way. This missed our marks. A search with twice the effort, from another seed, found a lower form, by over 0.02 J/m², in 0 of 40 bare films that keep their phase. The largest gain was 0.00 J/m², or 0% of their mean surface energy. The records give the forms so found, but a film with no such start may have missed as much. One-shot gaps are wider than self-consistent ones by 10% in TiO2, 32% in CeO2, and within 5% of them in our other compounds that had both."], "members": [{"member": "TiO2", "note": "It has left its phase, as it was cut.", "r²SCAN+rVV10": 3.73, "one-shot HSE06": 5.28, "HSE06": 4.94}, {"member": "SnO2", "note": "It has left its phase, as it was cut.", "r²SCAN+rVV10": 1.48, "one-shot HSE06": 2.49, "HSE06": 2.5}, {"member": "GeO2", "note": "It has left its phase, as it was cut.", "r²SCAN+rVV10": 4.09, "one-shot HSE06": 5.3, "HSE06": 5.33}], "agreement": {"margin": 0.05, "all methods": {"on_each_member's_sign": {"agree": 3, "disagree": 0}, "on_each_pair's_order": {"agree": 2, "disagree": 0, "too_close_to_tell": 1}}, "one-shot HSE06 against r²SCAN+rVV10": {"on_each_member's_sign": {"agree": 3, "disagree": 0}, "on_each_pair's_order": {"agree": 2, "disagree": 0, "too_close_to_tell": 1}, "mean_difference": 1.26, "mean_absolute_difference_as_percent_of_the_mean_size": 40.5, "mean_absolute_difference_in_changes_between_members_as_percent_of_their_mean_size": 20.7}, "HSE06 against r²SCAN+rVV10": {"on_each_member's_sign": {"agree": 3, "disagree": 0}, "on_each_pair's_order": {"agree": 3, "disagree": 0}, "mean_difference": 1.16, "mean_absolute_difference_as_percent_of_the_mean_size": 37.3, "mean_absolute_difference_in_changes_between_members_as_percent_of_their_mean_size": 8.4}}}]}